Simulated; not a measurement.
{"formula": "CeGdPd2P2", "space_group": "P-3m1", "property": "band gap", "method": {"name": "HSE06, without phonons or spin–orbit coupling", "program": "dft", "known_error": "In our tests HSE06 closed several narrow gaps, of up to 0.3 eV, and an optical one of 0.75 eV. A zero can also be false where the real crystal has a lower symmetry."}, "notes": ["The run keeps the crystal's symmetry, so it could miss a gap that needs orbitals or charges to order.", "The remaining notes are on the crystal's structure and ground state.", "r²SCAN leaves the 4f electron of trivalent Ce at the Fermi level, which can make an insulator a metal. A partly filled 4f shell has several states in r²SCAN, and a calculation can end in one that is up to 0.1 eV per atom above the lowest.", "r²SCAN can give a metal moments that are too large, or that the real one lacks, and can choose the wrong order."], "caution": "The crystal's structure or ground state is in some doubt; see the notes after the results.", "structure": {"cell": {"a": 4.209, "c": 7.75}, "sites": [["Ce", "1a", 0, 0, 0], ["Gd", "1b", 0, 0, 0.5], ["Pd", "2d", "1/3", "2/3", 0.2576], ["P", "2d", "1/3", "2/3", 0.7439]], "relaxed_in": "r²SCAN", "starting_structure": "a calculated one from the Open Quantum Materials Database"}, "values": {"band_gap_eV": 0.0}, "ground_state": {"method": "r²SCAN", "program": "dft", "energy_above_hull_meV_per_atom": 1, "band_gap_eV": 0.0, "magnetic_order": "ferromagnetic", "kind_of_order_is_decided_in_this_method": false}, "notes_on_the_results": {"notes": ["Neither spin has a gap at the Fermi level in HSE06.", "The remaining notes are on the crystal's structure and ground state.", "The magnetic order is undecided, since the lowest states are too close to rank with confidence."]}, "run_times": {"this_property": ["HSE06 single point with band energies, 2 runs (6 atoms, 196 k-points, bands at 6 k-points, spin-polarised): 3.6 to 6.6 min each on 16 vCPUs (Intel Xeon).", "PBEsol+U single point, 2 runs (6 atoms, 36 k-points, spin-polarised): 18 to 21 s each on 4 vCPUs (Intel Xeon).", "PBEsol+U search for the lowest filling of the orbitals (6 atoms, 36 k-points, spin-polarised, light settings): 25 s on 4 vCPUs (Intel Xeon).", "Together these used 2.8 vCPU-hours."]}}